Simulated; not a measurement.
{"formula": "CaNi2Al9", "space_group": "P6/mmm", "property": "orbital make-up of the electronic states", "method": {"name": "r²SCAN, with Löwdin's projections of the states", "program": "our DFT code", "known_error": "In our tests on 61 crystals, our DFT code and VASP agreed within 0.05 eV on a centre and 1 point on a share nine times in ten, but another choice of orbitals often changes a share by 10 to 60% of itself, and typically moves a centre by 0.1 eV, or by 0.3 for an early metal's d and 0.7 for a metal's p."}, "notes": ["Our DFT code projects the states on free atoms' orbitals, made orthogonal by Löwdin's method, and our own script averages over energy, so counts and shares are approximate.", "A shell's centre is the mean energy of the middle 80% of its filled states, over all its element's atoms, and its marks are the means around their 10% and 90% points. Its count includes its share of the bonds, so a formally empty shell has one too.", "Energies are from the Fermi level, and states are counted down to −12 eV, or −17 for Al 3p. A shell may have gaps between its marks, so its centre is a mean and needn't be a level. Weight in a distant band can pull a mark far out, and the centre too.", "Densities of states are of both spins, and are converged to about 5%, except beside narrow peaks and in dips. Those at the Fermi level are averaged over about 0.1 eV, so beside a steep edge they take in its tail.", "The rest of the states lies in shells that aren't named, such as most elements' outer s, or in no orbital, as between the atoms. Most metals' empty p shells aren't projected on, so their neighbours' counts and shares take in part of that weight.", "The empty d shell of Ca is projected on for the shares, and not for the counts.", "The d shell of Ca is wide enough to take in part of the neighbours' states, so its weight at the Fermi level can be too high."], "structure": {"cell": {"a": 7.846, "c": 3.863}, "sites": [["Ca", "1a", 0, 0, 0], ["Ni", "2c", "1/3", "2/3", 0], ["Al", "3f", 0.5, 0, 0], ["Al", "6m", 0.211, 0.422, 0.5]], "relaxed_in": "r²SCAN", "starting_structure": "a calculated one from the Alexandria database"}, "values": {"filled_shells": {"Ni 3d": {"electrons_per_atom": 8.9, "centre_eV": -3.4, "lower_mark_eV": -4.6, "upper_mark_eV": -2.1}, "Al 3p": {"electrons_per_atom": 2.3, "centre_eV": -4.17, "lower_mark_eV": -8.5, "upper_mark_eV": -1.3}}, "states_at_the_fermi_level_per_eV_per_atom": 0.32, "mean_states_per_eV_per_atom_in_ranges_from_the_fermi_level": {"−1.5 to 0 eV": 0.24, "−0.3 to 0 eV": 0.27, "0 to 0.3 eV": 0.36, "0 to 1.5 eV": 0.46}, "shares_at_the_fermi_level_percent": {"Al 3p": 39, "Ni 3d": 16, "Ca 3d": 9, "the rest": 36}, "states_at_the_fermi_level_per_eV_per_atom_of_its_element": {"Ca 3d": 0.36, "Ni 3d": 0.3, "Al 3p": 0.17}}, "ground_state": {"method": "r²SCAN", "program": "our DFT code", "energy_above_hull_meV_per_atom": 9, "magnetic_order": "none"}, "notes_on_the_results": {"notes": ["Within 1.5 eV of the Fermi level the density of states, per eV and atom and averaged over about 0.1 eV, is highest (0.57) at +1.20 eV. Within 1.5 eV of the Fermi level it is lowest (0.14) at −0.75 eV."]}, "run_times": {"this_property": ["Our DFT code, r²SCAN single point with density of states, 2 runs (12 atoms, 324 k-points, 1,700-point k-mesh for the density of states): 10 to 12 s each on 16 vCPUs (AMD EPYC).", "Of these, the runs added for the analysis of the shells (methods run: r²SCAN) used 2.7 vCPU-minutes.", "Of these, the runs added for the analysis of the Fermi level (methods run: r²SCAN) used 3.2 vCPU-minutes.", "A calculation may also rest on runs that weren't added for it."]}}